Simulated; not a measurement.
{"formula": "Ca3MgPa2N6", "space_group": "C2/m", "property": "electric field gradients and quadrupole couplings", "method": {"name": "r²SCAN", "program": "dft", "known_error": "In our tests on 74 crystals, 83 quadrupole couplings of various elements lay typically 10% from the measured ones, and within 25% four times in five, though small ones can be far off."}, "notes": ["The gradients are for atoms at rest. Vzz is the tensor's principal value of largest size. A coupling is the size of eQVzz/h, for the isotope's tabulated quadrupole moment Q (Stone, IAEA, INDC(NDS)-0833, 2021). A site's number counts its element's sites in the structure's order. The gradients are calculated with harder PAW data than usual, which can change the gradients at elements other than Pa by about a tenth.", "Spin–orbit coupling is left out, which can move the gradients at and beside Pa. In our tests it moved some heavy elements' by next to nothing, and Bi's in Bi₂Se₃ by over half.", "The remaining notes are on the crystal's structure and ground state.", "Few compounds of Pa have been made, so a missing competing phase is likelier than usual.", "The gap in r²SCAN is typically 20 to 30% too narrow, by our tests.", "With spin–orbit coupling a gap in r²SCAN is usually too narrow, so it needn't be nearer the real one than the gap without."], "caution": "Some of these results are doubtful; see the notes after them.", "structure": {"cell": {"a": 14.812, "b": 3.538, "c": 6.947, "beta": 104.7}, "sites": [["Ca", "2a", 0, 0, 0], ["Ca", "4i", 0.34, 0, 0.6661], ["Mg", "2c", 0, 0, 0.5], ["Pa", "4i", 0.3401, 0, 0.1839], ["N", "4i", 0.1627, 0, 0.6013], ["N", "4i", 0.1762, 0, 0.0586], ["N", "4i", 0.49, 0, 0.2511]], "relaxed_in": "r²SCAN", "starting_structure": "a calculated one from the Alexandria database"}, "values": {"sites": {"Ca1": {"Vzz_1e21_V_per_m2": 2.42, "asymmetry": 0.5, "isotope": "43Ca", "quadrupole_coupling_size_MHz": 2.39, "highest_NQR_line_MHz": 0.499}, "Ca2": {"Vzz_1e21_V_per_m2": -2.82, "asymmetry": 0.39, "isotope": "43Ca", "quadrupole_coupling_size_MHz": 2.79, "highest_NQR_line_MHz": 0.588}, "Mg": {"Vzz_1e21_V_per_m2": -0.87, "asymmetry": 0.37, "isotope": "25Mg", "quadrupole_coupling_size_MHz": 4.19, "highest_NQR_line_MHz": 1.23}, "Pa": {"Vzz_1e21_V_per_m2": 33.1, "asymmetry": 0.35, "Vzz_axis": "at 67° to its shortest bond (to N)"}, "N1": {"Vzz_1e21_V_per_m2": -1.45, "asymmetry": 0.98, "isotope": "14N", "quadrupole_coupling_size_MHz": 0.716, "highest_NQR_line_MHz": 0.713}, "N2": {"Vzz_1e21_V_per_m2": 1.15, "asymmetry": 0.78, "isotope": "14N", "quadrupole_coupling_size_MHz": 0.567, "highest_NQR_line_MHz": 0.536}, "N3": {"Vzz_1e21_V_per_m2": -3.17, "asymmetry": 0.0, "isotope": "14N", "quadrupole_coupling_size_MHz": 1.57, "highest_NQR_line_MHz": 1.18}}}, "ground_state": {"method": "r²SCAN", "program": "dft", "energy_above_hull_meV_per_atom": 46, "magnetic_order": "none"}, "notes_on_the_results": {"notes": ["Where the asymmetry is near 1, Vzz's sign and axis say little."]}, "run_times": {"this_property": ["r²SCAN single point with electric field gradients (12 atoms, 240 k-points, 800 eV cutoff): 2.2 min on 4 vCPUs (Intel Xeon)."]}}